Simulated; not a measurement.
{"formula": "V2AlC", "space_group": "P6_3/mmc", "property": "dilute substitutional solute", "of": {"solute": "Ag"}, "method": {"name": "r²SCAN supercell, relaxed in a fixed cell and corrected for its strain", "program": "dft", "known_error": "In pure non-magnetic metals, plain r²SCAN missed 22 measured heats of solution by 0.13 eV on average and up to 0.5, 32 changes of volume by 0.6 Å³ and up to 3.8, with transition metals' the worst, and 18 bindings with a vacancy by 0.07 eV and up to 0.2, and all three heats at saturation were 0.3 to 0.7 eV too high; no compound was checked."}, "notes": ["One atom of Ag took the place of one of Al or V or C in a supercell of 96 atoms that repeats every 10.0 Å, and the atoms were relaxed in the fixed cell. Each of three unlike sites was calculated.", "No site between the atoms was calculated. Each relaxation kept its starting symmetry, so a lower form with less would have been missed. Zero-point motion and the entropy of vibrations are left out."], "structure": {"cell": {"a": 2.885, "c": 13.116}, "sites": [["V", "4f", "1/3", "2/3", 0.5856], ["Al", "2c", "1/3", "2/3", 0.25], ["C", "2a", 0, 0, 0]], "relaxed_in": "r²SCAN", "starting_structure": "a calculated one from the Materials Project"}, "values": {"replaces": "Al", "heat_of_solution_from_its_element_eV": 0.74, "chemical_potential_of_the_replaced_atom_for_that_heat_from_its_element_eV": -0.67, "heat_of_solution_at_saturation_eV": 0.74, "change_of_volume_Å3_per_solute_atom": 2.7}, "ground_state": {"method": "r²SCAN", "program": "dft", "energy_above_hull_meV_per_atom": 0, "magnetic_order": "none"}, "notes_on_the_results": {"notes": ["Its heat of solution on Al is 0.74 eV, counted from fcc Ag (space group Fm-3m). That is for the growth of the host that favours the solute most, with a chemical potential, counted from the element at 0 K, of −0.67 eV for Al, in equilibrium with solid V₂C from the Materials Project. It would be 2.65 eV on V and 7.29 eV on C, in the growth that favours each. So those differences aren't site preferences. In a growth in which the host is poorest in Al, the Ag prefers the site of Al to that of V by 2.63 eV. In a growth in which the host is poorest in V, the Ag prefers the site of Al to that of V by 1.40 eV. In a growth in which the host is poorest in C, the Ag prefers the site of Al to that of V by 2.22 eV. None of the compounds of Ag that were calculated would form first in that growth, so the heat at saturation is the same. The higher that is, the less dissolves.", "Relaxing moves the nearest atoms: 6 V by 0.04 Å outwards on average; 6 Al by 0.04 Å inwards on average. By the cell's stress and the host's bulk modulus, each atom of Ag would swell the crystal by 2.7 Å³, or 22% of a mean atom's volume. The Ag has next to no moment."]}, "run_times": {"this_property": ["Choice of a supercell: 2 s on 16 vCPUs (Intel Xeon).", "r²SCAN single point, 3 runs (8 atoms, 2,160 k-points): 7 to 13 s each on 4 vCPUs, summing to 32 s.", "r²SCAN single point, 6 runs (96 atoms): from 96 s (18 k-points, spin-polarised) to 3.4 min (180 k-points) on 16 vCPUs (AMD EPYC), summing to 13 min.", "r²SCAN relaxation in a fixed cell, 6 runs (96 atoms, 18 k-points): from 37 s to 84 s (both of those: 4 steps) on 16 vCPUs (AMD EPYC), summing to 6.1 min.", "Together these used 5.3 vCPU-hours.", "Its runs, timed or not, include those on the perfect crystal, but not any shared ones behind its elements' energies and its competing phases."]}}